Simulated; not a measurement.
{"formula": "CaInGe", "space_group": "C2/m", "property": "electric field gradients and quadrupole couplings", "method": {"name": "r²SCAN", "program": "dft", "known_error": "In our tests on 74 crystals, 83 quadrupole couplings of various elements lay typically 10% from the measured ones, and within 25% four times in five, though small ones can be far off."}, "notes": ["The gradients are for atoms at rest. Vzz is the tensor's principal value of largest size. A coupling is the size of eQVzz/h, for the isotope's tabulated quadrupole moment Q (Stone, IAEA, INDC(NDS)-0833, 2021).", "Spin–orbit coupling is left out, which can move the gradients at and beside In. In our tests it moved some heavy elements' by next to nothing, and Bi's in Bi₂Se₃ by over half."], "caution": "Some of these results are doubtful; see the notes after them.", "structure": {"cell": {"a": 11.231, "b": 4.329, "c": 7.353, "beta": 124.65}, "sites": [["Ca", "4i", 0.0672, 0, 0.3278], ["In", "4i", 0.3373, 0, 0.9267], ["Ge", "4i", 0.3394, 0, 0.3144]], "relaxed_in": "r²SCAN", "starting_structure": "a calculated one from the Alexandria database"}, "values": {"sites": {"Ca": {"Vzz_1e21_V_per_m2": 0.84, "asymmetry": 0.5, "isotope": "43Ca", "quadrupole_coupling_size_MHz": 0.826, "highest_NQR_line_MHz": 0.172}, "In": {"Vzz_1e21_V_per_m2": 5.18, "asymmetry": 0.83, "Vzz_axis": "along a", "isotope": "115In", "quadrupole_coupling_size_MHz": 96.7, "highest_NQR_line_MHz": 15.2}, "Ge": {"Vzz_1e21_V_per_m2": 8.49, "asymmetry": 0.2, "isotope": "73Ge", "quadrupole_coupling_size_MHz": 40.2, "highest_NQR_line_MHz": 6.69}}}, "ground_state": {"method": "r²SCAN", "program": "dft", "energy_above_hull_meV_per_atom": 55, "magnetic_order": "none"}, "notes_on_the_results": {"notes": ["By Löwdin's projections, In's p orbital along the axis of Vzz holds 0.66 electrons, and the two across it 0.68 each on average. These counts move charge from anions to cations, so they compare only between sites with like neighbours, and to about 0.03 electron. In our tests an imbalance of under 0.2 electron followed the gradient poorly.", "At Ca and Ge, a coarser mesh of k-points may change the gradient by up to a quarter, or by 0.04 × 10²¹ V/m² where it is small.", "Where the asymmetry is near 1, Vzz's sign and axis say little.", "The remaining notes are on the crystal's structure and ground state.", "Another structure of this formula, one built by analogy with a form of CaGaGe, in space group P6_3/mmc, lies 6 meV per atom below the crystal."]}, "run_times": {"this_property": ["r²SCAN single point with electric field gradients, 2 runs (6 atoms): 10 s (1,323 k-points) and 20 s (2,673 k-points) on 16 vCPUs (AMD EPYC).", "r²SCAN single point (6 atoms, 672 k-points): 29 s on 4 vCPUs (AMD EPYC).", "Together these used 9.9 vCPU-minutes."]}}